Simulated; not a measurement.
{"formula": "RbKGeSe2S", "space_group": "C2/m", "property": "effective masses", "method": {"name": "r²SCAN+rVV10 without spin–orbit coupling or phonons, as the bare bands' conductivity masses, averaged over each edge's carriers at 300 K", "program": "The DFT code and BoltzTraP2 26.3.1", "known_error": "In our tests against HSE06 with spin–orbit coupling, r²SCAN's mean masses were 8% off for the electrons of 12 semiconductors and 13% off for the holes of nine, which were mostly too light."}, "notes": ["A carrier's mass is the harmonic mean over directions.", "The distance to the next band is the least at one k-point, among the states within 0.1 eV of the edge.", "Coordinates of k are in the reciprocal axes of the conventional cell.", "The remaining notes are on the crystal's structure and ground state.", "The gap in r²SCAN+rVV10 is typically 20 to 30% too narrow, by our tests."], "values": {"electron_mass_mₑ": 1.0, "electron_masses_by_direction_mₑ": {"along b": 0.81, "at 21° from the normal to the ab plane": 0.83, "along [10−1]": 1.8}, "electron_density_of_states_mass_mₑ": 1.0, "effective_density_of_conduction_states_at_300_K_per_cm3": 2.6e+19, "conduction_bottom_at": "zone-boundary point k = (1, 0, −0.5)", "distance_to_the_next_conduction_band_eV": 0.75, "hole_mass_mₑ": 2.1, "hole_masses_by_direction_mₑ": {"along b": 1.2, "at 12° from the normal to the ab plane": 1.9, "at 12° from a": 16}, "hole_density_of_states_mass_mₑ": 3.1, "effective_density_of_valence_states_at_300_K_per_cm3": 1.4e+20, "valence_top_at": "zone-boundary point k = (0, 0, 0.5)", "distance_to_the_next_valence_band_eV": 0.02}, "structure": {"cell": {"a": 13.71, "b": 6.884, "c": 9.899, "beta": 127.06}, "sites": [["Rb", "4i", 0.2033, 0, 0.8239], ["K", "4i", 0.4157, 0, 0.6391], ["Ge", "4i", 0.1197, 0, 0.1859], ["Se", "4i", 0.113, 0, 0.4116], ["Se", "4i", 0.3079, 0, 0.2403], ["S", "4g", 0, 0.2454, 0]], "relaxed_in": "r²SCAN+rVV10", "starting_structure": "a calculated one from the Open Quantum Materials Database"}, "ground_state": {"method": "r²SCAN+rVV10", "program": "dft", "energy_above_hull_meV_per_atom": 0, "magnetic_order": "none"}, "run_times": {"this_property": ["r²SCAN+rVV10 single point with band energies, 5 runs (12 atoms, 30 k-points): from 16 s (bands at 46 k-points) to 46 s (bands at 278 k-points) on 16 vCPUs (Intel Xeon), summing to 2.5 min.", "r²SCAN+rVV10 single point with band energies (12 atoms, 30 k-points, bands at 10 k-points): 18 s on 4 vCPUs (Intel Xeon).", "BoltzTraP2, band interpolation and Boltzmann transport (12 atoms, 6 bands, 557 irreducible k-points): 19 s on 4 vCPUs (AMD EPYC).", "Together these used 42 vCPU-minutes."]}}